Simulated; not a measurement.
{"formula": "HfVO4", "space_group": "I4_1md", "property": "surface energy and band edges", "of": {"face": "(3 1 0)", "terminations": ["2 O, with O at 0.13 Å, O at 0.27 Å, HfV at 0.42 Å and 2 O at 0.84 Å beneath it as cut", "O, with O at 0.13 Å and HfV at 1.33 Å beneath it as cut"]}, "method": {"name": "r²SCAN+U (U = 1 eV on V) on a slab", "program": "dft", "known_error": "Magnets with a gap are untested, and on ten faces of other crystals ionisation energies were on average 0.8 eV too low in r²SCAN and 0.4 eV off in HSE06, and up to 1.7 and 1.1 too low. No slab in those tests had a U."}, "notes": ["The slab was started in the crystal's magnetic order, and no other was tried at the face.", "The band edges are the crystal's own, and leave out the face's states in the gap, which either side may hold.", "The moments are sizes, for each element's outermost atoms, however deep those lie. Each is within a sphere whose radius is about 0.4 of its atom's shortest bond, so a change in that bond at the face changes the value by that alone.", "The cut isn't flat, but goes round some atoms.", "The cut breaks 6.2 Hf–O (2.04 Å) and 6.2 V–O (1.90 Å) bonds per nm², for the two new faces together.", "The slab's two sides differ, so its energy and stress are their means, and any pair of numbers is in the order of the terminations.", "The slab is bare and stoichiometric. A learned potential (PET-OMat) chose its cut and starting positions, from which r²SCAN+U relaxed it, with its middle held. A reconstruction may have been missed.", "The values leave out spin–orbit coupling.", "The remaining notes are on the crystal's structure and ground state.", "r²SCAN+U can choose the wrong magnetic order, or give one to a crystal that really has none.", "A U can give moments to a compound with one d electron that really has none, as it does the metal SrVO₃, and VO₂, whose ions really pair."], "caution": "Some of these results are doubtful; see the notes after them.", "values": {"mean_surface_energy_J_per_m2": 0.83, "ionisation_energy_eV": [6.02, 6.02], "electron_affinity_eV": [5.06, 5.06], "filled_surface_states_above_valence_top_eV": 0.46, "mean_tensile_surface_stress_averaged_over_directions_N_per_m": 0.6, "outer_atoms_move_out_from_slab_middle_A": [{"O": 0.16}, {"O": -0.29}], "moment_within_spheres_of_topmost_atoms_μB": [{"V": 0.69}, {"V": 0.72}], "their_moment_within_spheres_in_the_crystal_μB": [{"V": 0.83}, {"V": 0.83}]}, "structure": {"cell": {"a": 6.593, "c": 6.208}, "sites": [["Hf", "4a", 0, 0, 0], ["V", "4a", 0, 0, 0.4952], ["O", "8b", 0, 0.1908, 0.2673], ["O", "8b", 0, 0.2122, 0.7525]], "relaxed_in": "r²SCAN+U (U = 1 eV on V)", "starting_structure": "a calculated one from the Alexandria database", "slab": {"atoms": 96, "thickness_A": 16.7, "surface_cell": {"a": 6.21, "b": 10.88, "gamma": 106.6}}}, "ground_state": {"method": "r²SCAN+U", "program": "dft", "energy_above_hull_meV_per_atom": 84, "magnetic_order": "ferromagnetic"}, "notes_on_the_results": {"notes": ["The surface energy isn't converged with thickness, or else the two slabs' spins or orbitals are in different states: a thinner slab gives 0.91 J/m².", "A calculation of the band edges in HSE06 failed.", "The surface stress isn't converged with thickness: a thinner slab gives 0.9 N/m.", "In the slab's middle, the orbitals that have a U started from the crystal's own filling. Near its faces they went on from a thinner slab's, which had started from that too. The free atoms were slightly shaken. Some or all of the outer V ions ended in another filling than the crystal's. The outer ions' other fillings weren't searched, and one may lie lower.", "The remaining notes are on the crystal's structure and ground state.", "Another structure of this formula, one from Alexandria in space group C2/m, lies 36 meV per atom below the crystal."]}, "run_times": {"this_property": ["The learned potential PET-OMat, first guess at the structure, which DFT may not use (12 atoms): 9 s on 4 vCPUs (Intel Xeon).", "The learned potential PET-OMat, screening and relaxations of candidate slabs, 3 runs (at most 96 atoms): from 1.7 min (1 face) to 5.5 min (13 faces) on 16 vCPUs (AMD EPYC), summing to 9.1 min.", "r²SCAN+U relaxation in a fixed cell, 9 runs (spin-polarised): from 32 s (12 atoms, 200 k-points, 5 steps) to 8.0 min (96 atoms, 12 k-points, cell with vacuum, 8 steps) on 16 vCPUs (AMD EPYC), summing to 33 min.", "r²SCAN+U single point, 3 runs (12 atoms, spin-polarised): from 43 s (200 k-points) to 85 s (275 k-points) on 4 vCPUs (Intel Xeon), summing to 3.5 min.", "r²SCAN+U single point, 10 runs (spin-polarised, cell with vacuum): from 20 s (36 atoms, 9 k-points) to 20 min (96 atoms, 15 k-points) on 16 vCPUs, summing to 40 min.", "r²SCAN+U single point with band energies, 3 runs (spin-polarised, cell with vacuum): from 3.6 min (60 atoms, 25 k-points, bands at 38 k-points) to 17 min (96 atoms, 15 k-points, bands at 17 k-points) on 16 vCPUs, summing to 26 min.", "r²SCAN+U single point with band energies, 2 runs (12 atoms, bands at 1 k-point, spin-polarised): 11 s (4×4×4 k-mesh) and 15 s (5×5×5 k-mesh) on 4 vCPUs (AMD EPYC).", "HSE06 single point with band energies (12 atoms, 4×4×4 k-mesh, bands at 1 k-point, spin-polarised): 23 s on 16 vCPUs (AMD EPYC).", "HSE06 single point, unfinished, 2 runs (spin-polarised, cell with vacuum): 10 h (48 atoms, 9 k-points) and 10 h (60 atoms, 6 k-points) on 16 vCPUs.", "HSE06 single point (36 atoms, 9 k-points, spin-polarised, cell with vacuum): 20 min on 16 vCPUs (AMD EPYC).", "Together these used 355 vCPU-hours.", "These runs were for 3 cuts of its faces together."]}}